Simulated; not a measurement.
{"formula": "Yb2Pd3Ga9", "space_group": "C2/c", "property": "orbital make-up of the electronic states", "method": {"name": "r²SCAN, with Löwdin's projections of the states", "program": "our DFT code", "known_error": "In our tests on 61 crystals, our DFT code and VASP agreed within 0.05 eV on a centre and 1 point on a share nine times in ten, but another choice of orbitals often changes a share by 10 to 60% of itself, and typically moves a centre by 0.1 eV, or by 0.3 for an early metal's d and 0.7 for a metal's p."}, "notes": ["Our DFT code projects the states on free atoms' orbitals, made orthogonal by Löwdin's method, and our own script averages over energy, so counts and shares are approximate.", "A shell's centre is the mean energy of the middle 80% of its filled states, over all its element's atoms, and its marks are the means around their 10% and 90% points. Its count includes its share of the bonds, so a formally empty shell has one too.", "Energies are from the Fermi level, and states are counted down to −12 eV, or −17 for Yb 5d, Ga 4s and Ga 4p. A shell may have gaps between its marks, so its centre is a mean and needn't be a level. Weight in a distant band can pull a mark far out, and the centre too.", "Densities of states are of both spins, and are converged to about 5%, except beside narrow peaks and in dips. Those at the Fermi level are averaged over about 0.1 eV, so beside a steep edge they take in its tail.", "The rest of the states lies in shells that aren't named, such as most elements' outer s, or in no orbital, as between the atoms. Most metals' empty p shells aren't projected on, so their neighbours' counts and shares take in part of that weight.", "The d shell of Yb is wide enough to take in part of the neighbours' states, so its weight in the filled states and at the Fermi level can be too high.", "These states are calculated without spin–orbit coupling, which would split Yb 4f.", "The remaining notes are on the crystal's structure and ground state.", "r²SCAN binds trivalent Yb too weakly, by about 0.6 eV for each Yb atom beyond its usual error, and divalent YbCl₂ by 0.4, in our tests against measurement. It also puts Yb's filled 4f levels too high, which narrows the gap of a compound of divalent Yb or closes it."], "values": {"filled_shells": {"Yb 5d": {"electrons_per_atom": 2.2, "centre_eV": -3.7, "lower_mark_eV": -8.6, "upper_mark_eV": -0.6}, "Yb 4f": {"electrons_per_atom": 13.7, "centre_eV": -0.36, "lower_mark_eV": -0.4, "upper_mark_eV": -0.3}, "Pd 4d": {"electrons_per_atom": 9.2, "centre_eV": -4.11, "lower_mark_eV": -5.8, "upper_mark_eV": -2.5}, "Ga 4s": {"electrons_per_atom": 1.0, "centre_eV": -6.69, "lower_mark_eV": -10.1, "upper_mark_eV": -2.1}, "Ga 4p": {"electrons_per_atom": 2.0, "centre_eV": -3.86, "lower_mark_eV": -8.6, "upper_mark_eV": -0.9}}, "states_at_the_fermi_level_per_eV_per_atom": 0.19, "mean_states_per_eV_per_atom_in_ranges_from_the_fermi_level": {"−1.5 to 0 eV": 1.62, "−0.3 to 0 eV": null, "0 to 0.3 eV": 0.13, "0 to 1.5 eV": 0.33}, "shares_at_the_fermi_level_percent": {"Yb 4f": 38, "Ga 4p": 31, "Yb 5d": 14, "Pd 4d": 8, "Ga 4s": 6, "the rest": 3}, "states_at_the_fermi_level_per_eV_per_atom_of_its_element": {"Yb 5d": 0.2, "Yb 4f": 0.51, "Pd 4d": 0.073, "Ga 4s": 0.019, "Ga 4p": 0.094}}, "structure": {"cell": {"a": 13.136, "b": 7.565, "c": 10.467, "beta": 114.79}, "sites": [["Yb", "8f", 0.1673, 0.0836, 0.2506], ["Pd", "4c", 0.25, 0.25, 0], ["Pd", "8f", 0.0839, 0.2475, 0.5], ["Ga", "4e", 0, 0.3762, 0.25], ["Ga", "8f", 0.0571, 0.0819, 0.9206], ["Ga", "8f", 0.1032, 0.3142, 0.7491], ["Ga", "8f", 0.1092, 0.4153, 0.0746], ["Ga", "8f", 0.224, 0.4158, 0.4195]], "relaxed_in": "r²SCAN", "starting_structure": "a measured one from the Crystallography Open Database"}, "ground_state": {"method": "r²SCAN", "program": "our DFT code", "energy_above_hull_meV_per_atom": 0, "magnetic_order": "none"}, "notes_on_the_results": {"notes": ["No value is given for the mean density of states from −0.3 to 0 eV, since the k-mesh may be too coarse for it.", "Within 1.5 eV of the Fermi level the density of states, per eV and atom and averaged over about 0.1 eV, is highest (9.10) at −0.35 eV. It stays above half of that from −0.47 to −0.28 eV. Within 1.5 eV of the Fermi level it is lowest (0.11) at +0.25 eV."]}, "run_times": {"this_property": ["Our DFT code, r²SCAN single point with density of states (28 atoms, 6×6×6 k-mesh, 11×11×11 k-mesh for the density of states): 11 min on 16 vCPUs (Intel Xeon)."]}}